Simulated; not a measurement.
{"material": "amorphous SiO₂/largely crystalline HfO₂ with an oxide layer of 50% Sc and 50% V", "family": "dipole layers between amorphous silica and largely crystalline hafnia", "design": {"dopant": "Sc", "codopant": "V", "share": 50}, "added_cations_1e14_per_cm2": {"Sc": 3.63, "V": 3.63}, "method": "Learned potentials made this structure. NEP89 quenched the two films, and PET-MAD relaxed them, and then, with every mass set to 25 u, melted the middle of the stack at 5000 K, held it at 3200 K for 4.5 ps, cooled it to 1400 K in 9 ps and then to 100 K, and relaxed it. r²SCAN at 500 eV (PAW, Γ point, dipole correction) then relaxed it for up to 12 steps, towards 0.12 eV/Å. Atoms tagged 0 stayed where the potentials put them, and those tagged 2 moved as one body. The undoped stacks' and crystalline oxides' values were calculated beforehand in the DFT code, with the same PAW files. A threshold shift is the vacuum step of a blank, which is the same stack with a layer of HfO₂, less this stack's.", "check_against_measurements": "This method missed its check: for six elements, differences between mean shifts were 0.32 V off, where 0.25 was allowed and predicting no change gives 0.44. That supports a large change's direction, and not its size. The other quantities are unchecked. Measured with Sc alone, in other stacks: −0.05 V for a whole film of its oxide, with fixed charge taken out (Adachi et al., ECS Transactions 11(4), 157, 2007). No measured shift was compared for V.", "limits": "There is no silicon channel, gate metal or fixed charge, and the layer was put at the interface by hand. The potentials have no explicit long-range electrostatics. PET-MAD's energies favour large dipoles more than r²SCAN's do, so it probably exaggerates differences between layers. The slab's free faces can set its gap. The melt's height is fixed by an assumed volume for each oxide, which the added thickness mostly repeats.", "note": "This is one small glass. Its step scatters from glass to glass by 0.6 to 1.2 V, depending on the layer, so only the mean of many is a prediction. A state's shares are as the DFT code divides it among the atoms, and another division would give other shares.", "zero_of_the_shifts": "The blank only adds HfO₂ to HfO₂, which should shift nothing, yet its vacuum step lies 0.26 ± 0.05 V from that of the stack with no layer, for an unknown cause. So the zero of these shifts is unsure by about that much, and those from the blank were mostly more negative than the measured ones. This layer's mean shift is negative from the blank and positive from the stack with no layer, so the calculation doesn't show which way it moves a threshold.", "threshold_shift_of_all_cells_V": {"mean": -0.174, "standard_error": 0.071, "cells": 126, "mean_from_the_stack_with_no_layer": 0.092}, "r2SCAN": {"vacuum_step_hafnia_less_silica_eV": -1.403, "slab_gap_eV": 1.778, "highest_filled_state_shares": {"O": 0.94, "Si": 0.0, "Hf": 0.05, "V": 0.0, "Sc": 0.0}, "lowest_empty_state_shares": {"O": 0.27, "Si": 0.0, "Hf": 0.01, "V": 0.7, "Sc": 0.01}, "threshold_shift_V": -0.421, "largest_force_left_eV_per_angstrom": 0.232, "dopants": {"Sc": {"effective_coordination_number": 4.75, "oxygen_bond_angstrom": 2.068, "share_of_its_oxygens_on_Si": 0.18, "share_of_its_oxygens_on_Hf": 0.76}, "V": {"effective_coordination_number": 3.96, "oxygen_bond_angstrom": 1.734, "share_of_its_oxygens_on_Si": 0.25, "share_of_its_oxygens_on_Hf": 0.5}}, "Si_O_Si_bridges": 41, "oxygens_on_one_Si": 14, "O_O_bonds": 0}, "structure_from_the_learned_potentials": {"cell_angstrom": [10.5, 10.5, 29.0], "elements": "O Si O O O O O O Si Si O O O Si O O O Si O O Si O O O Si Si O Si Si Si Si O O O O O O Si Si O Si O Si O O O O O Si Si O O O Si O O O Si O O Si O Si O O Si Si O O O O O Hf O O O Hf O O O O O O O O O Hf O Hf O O O O O O O Hf O O O O O Hf O Hf O O O Hf O Hf Hf Hf O O O Hf O Hf Hf O O O Hf Hf O Hf O Hf O O Hf O O O Hf O Hf Hf Hf O Hf O O V O O O O Sc Sc O O Sc O V O O Sc O O O V O O V O O", "tags": "110000110001111101010001101100011000100010010101110001001001010101101000212111222211222212122122111221111212222212121111211221222122111112122111111111111111111111111111", "positions_angstrom": [[8.923, 2.306, 12.361], [0.857, 1.057, 9.231], [7.84, 9.416, 5.586], [8.157, 5.403, 7.375], [1.144, 0.239, 5.832], [3.814, 4.537, 5.573], [7.046, 9.029, 10.212], [6.53, 0.955, 9.72], [5.002, 1.686, 6.108], [2.759, 5.348, 6.536], [5.724, 2.92, 5.362], [3.829, 10.042, 12.132], [4.444, 9.718, 9.68], [3.16, 9.736, 10.661], [9.325, 4.988, 12.494], [8.16, 6.988, 11.298], [7.448, 3.324, 8.883], [9.339, 5.854, 11.142], [1.737, 1.59, 7.954], [6.006, 6.925, 18.475], [8.158, 5.497, 5.747], [0.932, 2.723, 5.634], [3.029, 6.828, 5.954], [9.169, 5.012, 9.769], [0.796, 7.986, 11.092], [9.995, 9.21, 8.638], [10.165, 8.747, 10.18], [10.43, 1.999, 11.933], [6.322, 9.556, 6.152], [4.019, 7.942, 6.57], [8.679, 4.283, 8.425], [5.146, 5.645, 9.986], [0.357, 6.45, 10.976], [1.177, 5.092, 6.434], [6.14, 9.698, 7.77], [0.122, 8.522, 5.59], [7.277, 10.275, 16.83], [4.744, 5.787, 8.432], [5.435, 4.437, 5.817], [9.903, 0.354, 8.688], [5.254, 4.325, 10.994], [5.652, 0.36, 5.491], [0.051, 3.935, 6.212], [6.779, 4.192, 11.527], [9.838, 3.474, 7.607], [5.025, 3.087, 9.95], [8.956, 8.503, 7.626], [1.99, 0.25, 10.131], [1.869, 6.97, 17.735], [6.142, 2.365, 9.024], [4.578, 7.365, 8.006], [5.369, 8.294, 5.738], [9.338, 4.465, 5.258], [7.4, 8.373, 11.655], [8.583, 6.984, 5.347], [2.973, 9.179, 6.479], [0.242, 2.071, 10.347], [1.333, 9.26, 6.436], [5.412, 1.902, 7.653], [1.037, 3.05, 12.546], [9.041, 8.372, 6.004], [5.982, 8.428, 12.469], [1.845, 1.586, 6.335], [0.674, 8.369, 12.687], [5.596, 4.886, 7.379], [4.749, 9.212, 13.242], [6.023, 9.959, 9.357], [3.397, 1.702, 5.925], [2.148, 6.649, 16.157], [3.217, 5.222, 8.118], [0.969, 8.95, 7.993], [6.674, 5.241, 5.118], [6.462, 7.778, 23.456], [2.547, 1.042, 18.565], [10.418, 6.04, 23.829], [9.535, 6.187, 20.206], [6.831, 8.278, 17.226], [5.098, 4.47, 18.695], [2.36, 9.536, 23.876], [5.165, 9.527, 23.825], [2.679, 4.28, 22.052], [10.459, 4.291, 21.866], [3.848, 9.534, 20.226], [6.1, 9.506, 18.996], [2.361, 6.03, 23.87], [7.935, 0.781, 22.065], [6.461, 0.779, 23.452], [7.607, 9.532, 23.882], [7.872, 0.226, 18.881], [10.466, 0.782, 21.869], [7.978, 7.248, 15.84], [10.411, 2.543, 23.82], [2.684, 0.781, 22.061], [6.55, 1.657, 19.513], [5.216, 7.772, 21.867], [7.937, 7.785, 22.071], [1.843, 7.518, 14.354], [4.939, 1.18, 17.419], [7.955, 2.271, 16.453], [5.208, 4.277, 21.86], [2.355, 2.535, 23.871], [3.09, 3.996, 17.442], [4.563, 0.734, 19.379], [3.404, 7.422, 18.156], [9.91, 4.254, 19.58], [10.467, 7.797, 21.876], [9.802, 4.121, 17.515], [7.931, 4.287, 22.059], [3.799, 6.03, 22.343], [7.602, 2.532, 23.871], [9.049, 6.035, 22.355], [1.211, 4.284, 23.449], [2.915, 4.285, 19.4], [5.214, 0.774, 21.864], [1.259, 3.148, 19.643], [5.164, 6.023, 23.821], [4.707, 7.777, 19.727], [10.33, 3.249, 14.974], [10.128, 8.13, 19.681], [7.839, 3.782, 13.07], [5.16, 2.53, 23.818], [6.734, 6.062, 13.561], [3.623, 8.199, 13.881], [1.217, 7.785, 23.459], [1.212, 0.784, 23.454], [3.798, 6.017, 20.3], [3.8, 9.531, 22.348], [7.607, 6.028, 23.88], [9.044, 2.536, 22.346], [7.892, 4.29, 19.332], [10.417, 9.543, 23.84], [3.795, 2.531, 22.341], [4.063, 2.603, 20.214], [0.666, 8.068, 17.823], [4.217, 1.934, 15.193], [6.056, 1.13, 15.562], [0.952, 9.573, 20.021], [6.457, 4.28, 23.448], [0.66, 0.992, 19.683], [9.053, 9.536, 22.36], [2.685, 7.783, 22.064], [6.244, 3.635, 19.973], [9.402, 2.296, 20.172], [8.812, 9.61, 20.288], [9.929, 9.716, 13.525], [0.199, 0.509, 12.641], [5.466, 4.814, 15.619], [8.537, 9.185, 12.594], [9.21, 10.425, 14.845], [4.618, 3.61, 14.152], [3.191, 2.11, 16.897], [1.458, 5.756, 18.764], [4.32, 4.27, 12.298], [9.842, 9.446, 16.677], [2.516, 3.718, 14.71], [6.775, 6.12, 15.163], [0.496, 8.859, 15.035], [9.896, 0.471, 18.096], [4.618, 5.759, 17.186], [1.171, 5.728, 13.72], [8.681, 8.526, 18.1], [2.344, 8.301, 10.703], [9.01, 3.526, 16.161], [5.531, 7.256, 15.96], [8.093, 4.651, 15.203], [1.087, 4.04, 13.976], [5.475, 10.132, 14.382], [6.458, 2.597, 14.128]]}, "structure_after_r2SCAN": {"cell_angstrom": [10.5, 10.5, 29.0], "elements": "O Si O O O O O O Si Si O O O Si O O O Si O O Si O O O Si Si O Si Si Si Si O O O O O O Si Si O Si O Si O O O O O Si Si O O O Si O O O Si O O Si O Si O O Si Si O O O O O Hf O O O Hf O O O O O O O O O Hf O Hf O O O O O O O Hf O O O O O Hf O Hf O O O Hf O Hf Hf Hf O O O Hf O Hf Hf O O O Hf Hf O Hf O Hf O O Hf O O O Hf O Hf Hf Hf O Hf O O V O O O O Sc Sc O O Sc O V O O Sc O O O V O O V O O", "tags": "110000110001111101010001101100011000100010010101110001001001010101101000212111222211222212122122111221111212222212121111211221222122111112122111111111111111111111111111", "positions_angstrom": [[8.808, 2.358, 12.239], [0.825, 1.091, 9.208], [7.84, 9.416, 5.586], [8.157, 5.403, 7.375], [1.144, 0.239, 5.832], [3.814, 4.537, 5.573], [6.987, 9.02, 10.178], [6.496, 0.959, 9.735], [5.002, 1.686, 6.108], [2.759, 5.348, 6.536], [5.724, 2.92, 5.362], [3.704, 10.006, 12.029], [4.385, 9.752, 9.6], [3.082, 9.716, 10.551], [9.282, 5.035, 12.518], [8.113, 6.984, 11.238], [7.448, 3.324, 8.883], [9.299, 5.861, 11.128], [1.737, 1.59, 7.954], [5.901, 7.437, 18.206], [8.158, 5.497, 5.747], [0.932, 2.723, 5.634], [3.029, 6.828, 5.954], [9.14, 4.976, 9.79], [0.763, 7.959, 10.994], [9.995, 9.21, 8.638], [10.097, 8.723, 10.155], [10.318, 2.052, 11.823], [6.322, 9.556, 6.152], [4.019, 7.942, 6.57], [8.679, 4.283, 8.425], [5.183, 5.673, 9.97], [0.322, 6.424, 10.923], [1.177, 5.092, 6.434], [6.14, 9.698, 7.77], [0.122, 8.522, 5.59], [6.986, 10.646, 16.443], [4.744, 5.787, 8.432], [5.435, 4.437, 5.817], [9.903, 0.354, 8.688], [5.221, 4.35, 10.956], [5.652, 0.36, 5.491], [0.051, 3.935, 6.212], [6.696, 4.186, 11.603], [9.838, 3.474, 7.607], [5.02, 3.108, 9.922], [8.956, 8.503, 7.626], [1.913, 0.254, 10.108], [1.738, 7.364, 17.56], [6.139, 2.369, 9.019], [4.578, 7.365, 8.006], [5.369, 8.294, 5.738], [9.338, 4.465, 5.258], [7.337, 8.359, 11.612], [8.583, 6.984, 5.347], [2.973, 9.179, 6.479], [0.213, 2.168, 10.262], [1.333, 9.26, 6.436], [5.412, 1.902, 7.653], [0.901, 3.056, 12.551], [9.041, 8.372, 6.004], [5.906, 8.436, 12.406], [1.845, 1.586, 6.335], [0.609, 8.407, 12.553], [5.596, 4.886, 7.379], [4.605, 9.153, 13.107], [5.98, 9.974, 9.34], [3.397, 1.702, 5.925], [1.951, 6.886, 16.021], [3.217, 5.222, 8.118], [0.969, 8.95, 7.993], [6.674, 5.241, 5.118], [6.315, 8.339, 23.127], [2.373, 1.546, 18.286], [10.271, 6.6, 23.501], [9.354, 6.742, 19.903], [6.775, 8.631, 16.882], [5.058, 4.972, 18.469], [2.213, 10.097, 23.548], [5.018, 10.088, 23.497], [2.531, 4.841, 21.724], [10.312, 4.852, 21.537], [3.709, 10.072, 19.907], [5.976, 10.041, 18.69], [2.213, 6.591, 23.542], [7.787, 1.342, 21.736], [6.313, 1.34, 23.124], [7.459, 10.093, 23.554], [7.706, 0.776, 18.413], [10.318, 1.343, 21.54], [7.878, 7.406, 15.646], [10.263, 3.104, 23.491], [2.537, 1.342, 21.733], [6.427, 2.181, 19.18], [5.068, 8.333, 21.539], [7.79, 8.346, 21.743], [1.706, 7.602, 14.173], [4.719, 1.657, 17.127], [8.009, 2.502, 16.865], [5.061, 4.838, 21.531], [2.207, 3.096, 23.543], [3.008, 4.495, 17.256], [4.448, 1.258, 19.1], [3.27, 7.884, 17.862], [9.889, 4.825, 19.317], [10.32, 8.358, 21.548], [9.975, 4.471, 17.245], [7.784, 4.848, 21.731], [3.651, 6.59, 22.014], [7.454, 3.093, 23.542], [8.902, 6.596, 22.027], [1.064, 4.845, 23.12], [2.846, 4.766, 19.209], [5.066, 1.335, 21.536], [1.175, 3.646, 19.433], [5.016, 6.584, 23.493], [4.595, 8.332, 19.413], [9.795, 3.412, 14.739], [9.977, 8.697, 19.419], [7.801, 3.812, 13.124], [5.012, 3.091, 23.49], [6.737, 6.156, 13.407], [3.524, 8.07, 13.681], [1.069, 8.346, 23.131], [1.064, 1.345, 23.125], [3.69, 6.566, 19.987], [3.653, 10.092, 22.019], [7.459, 6.589, 23.552], [8.897, 3.097, 22.017], [7.857, 4.83, 18.824], [10.269, 10.104, 23.512], [3.648, 3.092, 22.013], [3.925, 3.103, 19.92], [0.595, 8.517, 17.616], [3.848, 2.123, 14.858], [5.627, 1.25, 15.303], [0.816, 10.099, 19.771], [6.309, 4.84, 23.119], [0.524, 1.518, 19.414], [8.906, 10.096, 22.031], [2.538, 8.344, 21.736], [6.29, 4.168, 19.654], [9.274, 2.892, 19.874], [8.66, 10.204, 19.921], [9.858, 9.804, 13.402], [0.107, 0.527, 12.419], [5.152, 5.128, 15.37], [8.446, 9.184, 12.554], [9.164, 10.659, 14.649], [4.412, 3.822, 14.01], [2.926, 2.603, 16.642], [1.299, 6.21, 18.632], [4.155, 4.355, 12.153], [9.958, 9.882, 16.478], [1.989, 3.698, 14.893], [6.651, 6.304, 15.002], [0.448, 9.074, 14.826], [9.884, 0.936, 17.779], [4.459, 6.173, 16.948], [1.118, 5.77, 13.603], [8.601, 9.06, 17.717], [2.294, 8.267, 10.553], [8.838, 3.785, 16.237], [5.448, 7.555, 15.682], [7.746, 4.778, 15.308], [0.742, 4.124, 13.912], [5.161, 10.149, 14.257], [6.275, 2.75, 14.115]]}, "run_times": ["melt and quench of 2 cells with the learned potential PET-MAD, 64 runs (168 atoms): 1,994 to 5,073 s each on 4 vCPUs (AMD EPYC, Intel Xeon).", "r²SCAN relaxation, 128 runs (168 atoms): 128 to 999 s each on 16 vCPUs (AMD EPYC, Intel Xeon).", "HSE06 single point, 4 runs (168 atoms): 721 to 1,553 s each on 16 vCPUs (AMD EPYC, Intel Xeon)."]}